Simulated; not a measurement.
{"formula": "C6H6BiCl4N3", "space_group": "P-1", "property": "refractive index and optical absorption", "method": {"name": "r²SCAN+rVV10 by independent particles, moved to HSE06's gap, without excitons, local fields, phonons or spin–orbit coupling", "program": "dft", "known_error": "In our tests on 54 crystals with direct gaps over 1.2 eV, it missed the refractive index measured below the gap by 3% on average, while Abbe numbers were about a quarter too high, and absorption near the edge was often only half the measured."}, "notes": ["Local fields would lower the index and the absorption most for light polarised perpendicular to its chains. If p, d or f levels of Bi form a band edge, spin–orbit coupling mixes them, which can brighten a weak or forbidden transition, though not one that parity forbids, and can shrink the spread between polarisations.", "The onsets share the error of HSE06's gap. In our tests on 150 semiconductors to which it gave 1 to 4 eV, HSE06 missed the measured gap by 0.3 eV on average, and was up to about 1 eV too narrow in ionic ones.", "Coordinates of k are in the reciprocal axes of the conventional cell."], "caution": "Some of these results are doubtful; see the notes after them.", "structure": {"cell": {"a": 7.289, "b": 8.014, "c": 10.21, "alpha": 83.65, "beta": 79.38, "gamma": 84.69}, "sites": [["Bi", "2i", 0.2155, 0.0814, 0.0887], ["C", "2i", 0.1753, 0.3673, 0.639], ["C", "2i", 0.2025, 0.3987, 0.498], ["C", "2i", 0.2178, 0.4801, 0.7199], ["C", "2i", 0.2722, 0.5451, 0.4313], ["C", "2i", 0.2905, 0.6271, 0.6526], ["C", "2i", 0.3158, 0.6592, 0.5126], ["N", "2i", 0.3549, 0.7634, 0.6937], ["N", "2i", 0.3908, 0.8114, 0.4864], ["N", "2i", 0.415, 0.8733, 0.5945], ["H", "2i", 0.1182, 0.2504, 0.6848], ["H", "2i", 0.1651, 0.3048, 0.4405], ["H", "2i", 0.1966, 0.4568, 0.8279], ["H", "2i", 0.2914, 0.5697, 0.3233], ["H", "2i", 0.3598, 0.7886, 0.7886], ["H", "2i", 0.4323, 0.8778, 0.3957], ["Cl", "2i", 0.0545, 0.0298, 0.3315], ["Cl", "2i", 0.0936, 0.7702, 1.0002], ["Cl", "2i", 0.3267, 0.3624, 0.1187], ["Cl", "2i", 0.4707, 0.0934, 0.8289]], "relaxed_in": "r²SCAN+rVV10", "starting_structure": "a measured one from the Crystallography Open Database"}, "values": {"refractive_index_at_long_wavelengths": 1.9, "electronic_permittivity": 3.6, "refractive_index_at_589_nm": 1.96, "refractive_index_at_589_nm_by_polarisation": {"at 30° from a": 1.79, "nearly perpendicular to the ab plane": 1.99, "at 25° from b": 2.08}, "birefringence_at_long_wavelengths": 0.258, "birefringence_at_589_nm": 0.296, "abbe_number": 19, "onset_of_direct_absorption_at_1_per_μm_eV": 4.0, "onset_above_band_gap_eV": 0.12, "onset_of_direct_absorption_at_10_per_μm_eV": 4.2, "direct_absorption_at_589_nm_per_μm": 0, "efficiency_of_an_ideal_solar_cell_0.5_μm_thick_by_direct_absorption_percent": 0.0}, "ground_state": {"method": "r²SCAN+rVV10", "program": "dft", "energy_above_hull_meV_per_atom": 212, "magnetic_order": "none"}, "notes_on_the_results": {"notes": ["Every transition is moved up by 0.78 eV, which makes the least direct gap 3.96 eV, as in HSE06. The band gap in HSE06 is 3.88 eV, and without phonons nothing is absorbed between the two.", "The transition across r²SCAN+rVV10's least direct gap, at a point near k = (0.29, 0, −0.01), is weak: its Kane energy 2|p|²/m is 0.07 eV, as a mean over polarisations. The first transition at that point whose mean Kane energy is 1 eV or more lies 0.95 eV higher.", "Some polarisation reaches 1 per μm at 3.96 eV, and at 4.31 eV all of them do, a spread of 0.36 eV. The first polarisation lies at 27° from c and the last at 28° from a, 85° apart.", "Up to 11 eV, the mean ε₂, smoothed by 0.1 eV, has peaks of 2.1 at 4.4 eV, 3.2 at 5.0 eV and 6.2 at 6.5 eV.", "Spin–orbit coupling, which is left out, narrows the least direct gap by 0.19 eV, and may move the onsets by as much.", "The remaining notes are on the crystal's structure and ground state.", "Spin–orbit coupling narrows the gap in r²SCAN+rVV10 little, if at all. In our tests on such compounds of Pb, Bi or Po, that gap was typically 20 to 30% narrower than HSE06's, which may itself be too wide."]}, "run_times": {"this_property": ["HSE06 single point with band energies (40 atoms, 12 k-points, bands at 7 k-points): 23 s on 16 vCPUs (AMD EPYC).", "r²SCAN+rVV10 single point with independent-particle optics (40 atoms, 32 k-points, 8-point k-mesh for the optics, 211 bands, k·p interpolation between the k-points): 29 s on 16 vCPUs (AMD EPYC).", "r²SCAN+rVV10 single point with independent-particle optics (40 atoms, 32 k-points, 1 k-point for the optics, 64 empty bands): 23 s on 16 vCPUs (AMD EPYC).", "Together these used 20 vCPU-minutes."]}}